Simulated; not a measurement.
{"formula": "MgIrF6", "space_group": "R-3", "property": "magnetic ground state among collinear orders", "method": {"name": "r²SCAN", "program": "The DFT code, and the DFT code for spin–orbit coupling, in r²SCAN's locally collinear form", "known_error": "On insulators without a U in our tests, it told rightly whether a magnet has a net moment or is an antiferromagnet in 124 of 135, missed measured ordered moments by 0.4 μB on average, and gave an order to 9 of 22 that really have none. Its competing phases and elements may have used one too. Put on one zero, their energies agreed within 0.13 meV per atom in nine of ten, but about one magnetic run in fifty ended in another state."}, "notes": ["The moments are spins alone, and a site's is that within a sphere whose radius is about 0.4 of its atom's shortest bond. That holds only a third to three quarters of a 4d or 5d ion's spin.", "The values with spin–orbit coupling rest on a further run, with no atom moved and the spins started along c. All the others leave it out.", "The magnetic orders were compared without spin–orbit coupling, which is strong on Ir, and can change which is lowest."], "caution": "Some of these results are doubtful; see the notes after them.", "structure": {"cell": {"a": 5.025, "c": 13.673}, "sites": [["Mg", "3a", 0, 0, 0], ["Ir", "3b", 0, 0, 0.5], ["F", "18f", 0.0059, 0.3696, 0.2498]], "relaxed_in": "r²SCAN", "starting_structure": "a calculated one, made by putting other elements into a structure from the Materials Project or the Crystallography Open Database and relaxing it with the learned potential PET-OMat"}, "values": {"magnetic_order": "ferromagnetic", "kind_of_order_is_decided_in_this_method": false, "net_moment_μB_per_formula_unit": 1.0, "magnetisation_T": 0.12, "site_moments_μB": {"Ir": 0.52, "F": 0.04}, "with_spin_orbit": {"sizes_of_spin_moments_μB": {"Ir": 0.06}, "net_spin_moment_μB_per_formula_unit": 0.12}, "without_it_on_the_same_k_points": {"sizes_of_spin_moments_μB": {"Ir": 0.52}, "net_spin_moment_μB_per_formula_unit": 1.0}, "list_of_orders": [{"order": "parallel spins", "energy_meV_per_magnetic_atom": 0}, {"order": "spins opposed in 2/3 of the Ir–Ir pairs at 5.03 Å and 1/3 at 5.40 Å", "energy_meV_per_magnetic_atom": 0.1}, {"order": "spins opposed in 2/3 of the Ir–Ir pairs at 5.03 Å and 2/3 at 5.40 Å", "energy_meV_per_magnetic_atom": 0.2}, {"order": "spins opposed in none of the Ir–Ir pairs at 5.03 Å and all at 5.40 Å", "energy_meV_per_magnetic_atom": 0.2}]}, "ground_state": {"method": "r²SCAN", "program": "The DFT code, and the DFT code for spin–orbit coupling, in r²SCAN's locally collinear form", "energy_above_hull_meV_per_atom": 0}, "notes_on_the_results": {"notes": ["By their coarse meshes of k-points, the list's energies can be several meV off.", "The lowest orders that were compared lie within 1 meV per magnetic atom of each other, so in this method the crystal would order only below about 10 K, if at all, unless other pairs of spins couple more strongly.", "The magnetic order is undecided, since the lowest states are too close to rank with confidence. One of them has opposed spins and no net moment, and the values are for another.", "This is the lowest state found from five collinear starts. The list's distances and energies, per Ir, are from rougher runs with fewer k-points, on the structure relaxed from parallel spins. With the full k-points, and relaxed only where that promised a gain, the best other state lies 0.1 meV per Ir higher. The gap depends on the order: in r²SCAN and on the same k-points, another state, with opposed spins and no net moment, has a gap that is 0.06 eV wider. The list leaves out the state without moments, which lies at +296.", "Without a U, the gap in r²SCAN of a compound with moments on an open d shell can be several times too narrow.", "The two runs' gaps are 0.75 eV with the coupling and 0.50 eV without it, and the gap that is given adds that change to the ground state's own.", "With spin–orbit coupling, Ir's spin density can point many ways within each atom, and r²SCAN has no unique form for that. The run with it takes the locally collinear form, which follows the spin's direction at each point. The gap and Ir's spin can depend strongly on that choice, and on the code. The projected form, which is the DFT code's default and takes only the spin along one axis, tends to give narrower gaps, and the multicollinear form wider ones. None is known to be the most accurate.", "The integral of the spin density's size, whatever its direction, is 1.08 μB per formula unit with the coupling and 1.08 without it."]}}